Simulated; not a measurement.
{"material": "amorphous SiO₂/largely crystalline HfO₂ with an oxide layer of 50% La and 50% W, at 10.9×10¹⁴ cations/cm²", "family": "thinner and thicker dipole layers between amorphous silica and largely crystalline hafnia", "design": {"dopant": "W", "codopant": "La", "share": 50, "cations": 12}, "added_cations_1e14_per_cm2": {"La": 5.44, "W": 5.44}, "method": "Learned potentials made this structure. NEP89 quenched the two films, and PET-MAD relaxed them, and then, with every mass set to 25 u, melted the middle of the stack at 5000 K, held it at 3200 K for 4.5 ps, cooled it to 1400 K in 9 ps and then to 100 K, and relaxed it. r²SCAN at 500 eV (PAW, Γ point, dipole correction) then relaxed it for up to 12 steps, towards 0.12 eV/Å. Atoms tagged 0 stayed where the potentials put them, and those tagged 2 moved as one body. The undoped stacks' and crystalline oxides' values were calculated beforehand in the DFT code, with the same PAW files. A threshold shift is the vacuum step of a blank, which is the same stack with a layer of HfO₂, less this stack's. The blank's layer has as many cations as this one. What HSE06 adds to the blank is taken from a blank with eight. No cell was tested for whether bonds still join the silica to the hafnia.", "check_against_measurements": "At this dose the method failed its check. With La, Al and Y, mean shifts from the blank were 0.37 V off, where predicting no shift gives 0.29, though the three came out in the measured order. From the stack with no layer, which wasn't the check's zero, they were 0.20 V off. The measured values were interpolated or scaled from other doses, and the other elements and quantities are unchecked at this one. Measured with La alone, in other stacks: −55 mV for each 10¹⁴/cm² (Suarez-Segovia et al., IEEE Electron Device Letters), and −0.35 V from a cap of unknown dose (Sato et al., VLSI Symposium 2008). No measured shift was compared for W.", "limits": "There is no silicon channel, gate metal or fixed charge, and the layer was put at the interface by hand. The potentials have no explicit long-range electrostatics. PET-MAD's energies favour large dipoles more than r²SCAN's do, so it probably exaggerates differences between layers. The slab's free faces can set its gap. The melt's height is fixed by an assumed volume for each oxide, which the added thickness mostly repeats.", "note": "This is one small glass. Its step scatters from glass to glass by 0.6 to 1.2 V, depending on the layer, so only the mean of many is a prediction. A state's shares are as the DFT code divides it among the atoms, and another division would give other shares.", "zero_of_the_shifts": "The blank only adds HfO₂ to HfO₂, which should shift nothing, yet its vacuum step lies 0.41 ± 0.05 V from that of the stack with no layer, for an unknown cause. So the zero of these shifts is unsure by about that much, and those from the blank were mostly more negative than the measured ones.", "threshold_shift_of_all_cells_V": {"mean": -0.725, "standard_error": 0.071, "cells": 125, "mean_from_the_stack_with_no_layer": -0.318}, "r2SCAN": {"vacuum_step_hafnia_less_silica_eV": -1.3, "slab_gap_eV": 3.084, "highest_filled_state_shares": {"O": 0.95, "Si": 0.0, "Hf": 0.05, "W": 0.0, "La": 0.0}, "lowest_empty_state_shares": {"O": 0.39, "Si": 0.01, "Hf": 0.03, "W": 0.57, "La": 0.01}, "threshold_shift_V": -0.427, "largest_force_left_eV_per_angstrom": 0.117, "dopants": {"La": {"effective_coordination_number": 5.81, "oxygen_bond_angstrom": 2.416, "share_of_its_oxygens_on_Si": 0.09, "share_of_its_oxygens_on_Hf": 0.61}, "W": {"effective_coordination_number": 4.78, "oxygen_bond_angstrom": 1.855, "share_of_its_oxygens_on_Si": 0.23, "share_of_its_oxygens_on_Hf": 0.33}}, "Si_O_Si_bridges": 44, "oxygens_on_one_Si": 8, "O_O_bonds": 0}, "structure_from_the_learned_potentials": {"cell_angstrom": [10.5, 10.5, 32.0], "elements": "O O O Si O Si Si Si Si O O O Si O O Si O O Si O Si O O Si O Si O Si O Si O O O O O Si O O Si O Si O O O O O O Si O O O O O O O Si O Si Si Si Si O Si O O O O O Si O O O O Hf O Hf Hf O O O O O O O O O Hf Hf O O O Hf O Hf O O O O Hf O Hf O O O Hf O Hf Hf O O O O Hf Hf Hf O Hf Hf O Hf O O O Hf Hf Hf O O O Hf O Hf O O O O O O O O Hf O O O W La O O O O W O O O O O O O La O W O La O O W W O O O La O O O W La O O O O O O La", "tags": "101001111001011111000011000010001111110101010010000100011110101101010100221221221222211121211122222122112111212212211112111122121221112121111222111111111111111111111111111111111111111", "positions_angstrom": [[2.592, 5.476, 10.401], [8.64, 5.703, 7.623], [2.564, 9.828, 8.998], [5.654, 4.928, 6.813], [6.681, 10.021, 8.923], [6.073, 0.995, 9.175], [2.283, 6.674, 11.455], [10.34, 7.682, 12.969], [1.513, 4.79, 9.387], [6.353, 4.644, 8.26], [8.553, 8.902, 7.505], [0.31, 4.234, 13.219], [1.719, 0.686, 8.604], [7.838, 0.559, 12.068], [6.258, 5.929, 11.037], [9.093, 10.072, 11.647], [4.637, 1.003, 9.941], [10.404, 0.316, 12.23], [2.967, 1.622, 6.035], [2.766, 3.223, 5.724], [8.082, 9.222, 9.002], [2.188, 3.916, 8.093], [7.432, 7.954, 9.922], [1.097, 10.376, 13.198], [8.873, 7.211, 5.476], [7.969, 4.474, 8.47], [9.904, 9.843, 5.464], [2.728, 4.519, 6.678], [8.773, 5.206, 12.135], [0.227, 0.651, 6.005], [0.451, 7.987, 6.845], [4.494, 1.259, 5.542], [9.264, 2.655, 11.665], [9.154, 9.926, 10.006], [8.198, 4.445, 10.001], [3.2, 8.397, 9.319], [1.775, 1.452, 10.02], [5.582, 8.051, 12.173], [8.563, 2.838, 6.082], [4.002, 8.652, 14.281], [8.208, 5.837, 6.052], [7.174, 1.862, 9.976], [2.876, 1.287, 7.629], [6.835, 3.403, 11.981], [8.455, 3.114, 7.696], [5.592, 3.574, 5.948], [0.879, 8.815, 13.593], [9.53, 8.482, 6.291], [0.432, 0.506, 7.621], [6.58, 5.996, 6.005], [1.726, 0.815, 5.343], [0.737, 6.737, 11.975], [4.114, 5.325, 6.939], [0.811, 6.047, 8.632], [7.326, 1.817, 5.667], [7.386, 4.832, 11.363], [5.192, 6.34, 14.389], [6.015, 7.53, 10.654], [4.553, 7.469, 13.335], [1.43, 6.865, 7.38], [7.745, 2.107, 11.475], [1.761, 5.754, 6.229], [9.988, 4.115, 11.786], [0.409, 4.183, 10.433], [8.563, 4.352, 5.396], [2.438, 8.08, 10.704], [5.712, 1.647, 7.78], [4.779, 7.98, 9.651], [5.797, 2.002, 6.209], [9.137, 8.566, 12.278], [2.737, 7.598, 8.01], [9.898, 2.016, 5.701], [8.223, 3.019, 24.844], [9.697, 10.018, 26.228], [4.056, 6.138, 21.733], [9.698, 3.018, 26.228], [1.859, 8.268, 25.125], [2.911, 2.078, 16.094], [0.492, 4.766, 26.596], [2.972, 6.518, 24.841], [2.39, 8.612, 18.695], [5.693, 6.52, 24.647], [8.551, 1.27, 26.657], [3.3, 4.768, 26.655], [8.221, 6.521, 24.845], [9.271, 10.373, 19.246], [8.0, 4.669, 21.136], [10.48, 3.686, 19.198], [0.492, 8.269, 26.599], [6.782, 3.022, 20.839], [5.692, 10.018, 24.647], [6.076, 10.047, 22.488], [4.654, 0.89, 22.005], [0.245, 6.605, 22.557], [0.446, 3.018, 24.64], [5.741, 1.268, 26.604], [2.975, 3.018, 24.84], [8.552, 8.27, 26.657], [4.446, 3.017, 26.231], [9.582, 1.057, 22.235], [7.11, 1.27, 25.132], [3.299, 1.269, 26.654], [7.054, 4.931, 15.869], [6.948, 1.327, 23.109], [7.111, 4.769, 25.131], [9.008, 2.596, 18.425], [5.814, 6.716, 22.467], [0.229, 9.962, 22.501], [0.443, 10.017, 24.642], [6.65, 4.729, 22.883], [0.444, 6.519, 24.642], [8.553, 4.771, 26.656], [0.504, 9.406, 18.781], [7.108, 8.27, 25.134], [1.862, 4.767, 25.125], [9.686, 8.276, 22.167], [2.701, 4.774, 21.211], [5.668, 2.78, 22.51], [6.999, 6.41, 20.878], [4.443, 10.018, 26.232], [9.476, 4.979, 22.457], [9.087, 5.23, 19.409], [1.563, 4.717, 23.006], [0.113, 2.83, 22.539], [1.86, 1.269, 25.125], [9.697, 6.519, 26.228], [1.411, 6.364, 20.957], [5.741, 4.768, 26.601], [3.859, 3.315, 21.939], [4.444, 6.517, 26.231], [5.696, 3.018, 24.647], [2.994, 3.837, 17.355], [5.044, 3.832, 16.914], [6.752, 1.368, 18.524], [3.299, 8.268, 26.653], [1.67, 8.286, 22.988], [0.492, 1.269, 26.596], [1.548, 1.328, 22.928], [8.184, 7.059, 17.743], [0.346, 7.887, 17.089], [8.179, 1.412, 20.03], [2.971, 10.019, 24.841], [8.22, 10.019, 24.844], [5.74, 8.268, 26.606], [1.012, 1.702, 16.247], [2.951, 8.164, 20.89], [4.012, 9.952, 16.694], [5.946, 1.028, 16.124], [1.241, 10.04, 20.674], [4.75, 1.277, 12.503], [3.407, 1.459, 11.274], [5.091, 8.512, 21.549], [0.817, 5.293, 18.256], [9.3, 3.029, 20.849], [5.761, 9.394, 18.624], [1.351, 0.71, 14.569], [5.525, 6.925, 17.171], [1.252, 2.574, 17.975], [4.127, 0.531, 14.556], [9.764, 6.686, 14.08], [5.247, 0.352, 17.765], [9.837, 2.098, 15.809], [7.502, 2.773, 16.718], [1.281, 3.868, 15.746], [7.22, 10.348, 20.906], [0.369, 5.226, 14.836], [9.873, 6.555, 17.919], [10.047, 7.735, 19.43], [1.222, 3.197, 20.838], [1.678, 6.346, 14.874], [2.803, 7.902, 16.507], [0.888, 0.143, 17.154], [4.039, 1.334, 18.651], [3.41, 5.608, 16.513], [5.399, 5.58, 16.096], [7.679, 8.375, 19.736], [2.484, 0.19, 12.414], [3.377, 6.602, 12.628], [6.992, 8.263, 23.098], [9.72, 5.421, 16.272], [3.152, 4.17, 19.308], [3.138, 3.103, 11.577], [2.909, 1.49, 20.703]]}, "structure_after_r2SCAN": {"cell_angstrom": [10.5, 10.5, 32.0], "elements": "O O O Si O Si Si Si Si O O O Si O O Si O O Si O Si O O Si O Si O Si O Si O O O O O Si O O Si O Si O O O O O O Si O O O O O O O Si O Si Si Si Si O Si O O O O O Si O O O O Hf O Hf Hf O O O O O O O O O Hf Hf O O O Hf O Hf O O O O Hf O Hf O O O Hf O Hf Hf O O O O Hf Hf Hf O Hf Hf O Hf O O O Hf Hf Hf O O O Hf O Hf O O O O O O O O Hf O O O W La O O O O W O O O O O O O La O W O La O O W W O O O La O O O W La O O O O O O La", "tags": "101001111001011111000011000010001111110101010010000100011110101101010100221221221222211121211122222122112111212212211112111122121221112121111222111111111111111111111111111111111111111", "positions_angstrom": [[2.642, 5.439, 10.346], [8.64, 5.703, 7.623], [2.57, 9.827, 9.01], [5.654, 4.928, 6.813], [6.681, 10.021, 8.923], [6.083, 1.0, 9.174], [2.353, 6.624, 11.413], [10.446, 7.613, 12.966], [1.522, 4.783, 9.368], [6.353, 4.644, 8.26], [8.553, 8.902, 7.505], [0.418, 4.156, 13.166], [1.719, 0.686, 8.604], [7.927, 0.529, 12.098], [6.316, 5.892, 11.013], [9.173, 10.021, 11.671], [4.643, 1.023, 9.915], [10.501, 0.254, 12.243], [2.967, 1.622, 6.035], [2.766, 3.223, 5.724], [8.082, 9.222, 9.002], [2.188, 3.916, 8.093], [7.458, 7.92, 9.866], [1.257, 10.282, 13.122], [8.873, 7.211, 5.476], [7.969, 4.474, 8.47], [9.904, 9.843, 5.464], [2.728, 4.519, 6.678], [8.839, 5.168, 12.126], [0.227, 0.651, 6.005], [0.451, 7.987, 6.845], [4.494, 1.259, 5.542], [9.331, 2.614, 11.642], [9.165, 9.889, 10.026], [8.216, 4.401, 9.995], [3.224, 8.395, 9.308], [1.778, 1.465, 10.007], [5.653, 8.034, 12.096], [8.563, 2.838, 6.082], [4.165, 8.475, 14.252], [8.208, 5.837, 6.052], [7.198, 1.827, 9.995], [2.876, 1.287, 7.629], [6.917, 3.365, 12.012], [8.455, 3.114, 7.696], [5.592, 3.574, 5.948], [1.014, 8.739, 13.544], [9.53, 8.482, 6.291], [0.432, 0.506, 7.621], [6.58, 5.996, 6.005], [1.726, 0.815, 5.343], [0.813, 6.67, 11.939], [4.114, 5.325, 6.939], [0.811, 6.047, 8.632], [7.326, 1.817, 5.667], [7.443, 4.799, 11.372], [5.444, 6.174, 14.147], [6.052, 7.484, 10.588], [4.689, 7.336, 13.243], [1.43, 6.865, 7.38], [7.813, 2.068, 11.474], [1.761, 5.754, 6.229], [10.054, 4.076, 11.775], [0.428, 4.163, 10.4], [8.563, 4.352, 5.396], [2.488, 8.047, 10.693], [5.712, 1.647, 7.78], [4.807, 7.946, 9.603], [5.797, 2.002, 6.209], [9.229, 8.51, 12.301], [2.737, 7.598, 8.01], [9.898, 2.016, 5.701], [8.657, 3.015, 24.711], [10.131, 10.014, 26.096], [4.521, 6.121, 21.563], [10.133, 3.014, 26.096], [2.294, 8.264, 24.993], [3.294, 1.966, 15.952], [0.927, 4.762, 26.464], [3.407, 6.514, 24.708], [2.802, 8.51, 18.598], [6.128, 6.516, 24.514], [8.986, 1.265, 26.524], [3.734, 4.764, 26.522], [8.655, 6.517, 24.712], [9.746, 10.366, 19.182], [8.445, 4.634, 21.028], [10.906, 3.659, 19.056], [0.926, 8.265, 26.466], [7.212, 3.005, 20.708], [6.127, 10.014, 24.515], [6.51, 10.051, 22.364], [5.082, 0.884, 21.905], [0.7, 6.594, 22.42], [0.88, 3.013, 24.508], [6.175, 1.264, 26.471], [3.409, 3.014, 24.708], [8.986, 8.266, 26.525], [4.881, 3.013, 26.098], [10.026, 1.044, 22.132], [7.544, 1.265, 25.0], [3.733, 1.265, 26.521], [7.393, 4.746, 15.49], [7.39, 1.323, 22.979], [7.546, 4.765, 24.998], [9.388, 2.622, 18.29], [6.261, 6.702, 22.333], [0.679, 9.963, 22.366], [0.878, 10.013, 24.509], [7.103, 4.708, 22.766], [0.878, 6.515, 24.509], [8.987, 4.767, 26.524], [0.955, 9.373, 18.674], [7.542, 8.266, 25.001], [2.296, 4.762, 24.993], [10.138, 8.272, 22.025], [3.155, 4.763, 21.062], [6.102, 2.769, 22.383], [7.452, 6.376, 20.77], [4.878, 10.014, 26.099], [9.937, 4.952, 22.339], [9.549, 5.224, 19.34], [2.028, 4.718, 22.869], [0.552, 2.823, 22.408], [2.295, 1.264, 24.992], [10.131, 6.515, 26.096], [1.867, 6.355, 20.825], [6.175, 4.763, 26.468], [4.296, 3.316, 21.826], [4.878, 6.513, 26.098], [6.13, 3.013, 24.514], [3.438, 3.688, 17.222], [5.48, 3.705, 16.783], [7.19, 1.262, 18.356], [3.733, 8.264, 26.52], [2.104, 8.275, 22.862], [0.926, 1.265, 26.464], [1.986, 1.319, 22.798], [8.591, 7.016, 17.683], [0.724, 7.849, 16.992], [8.599, 1.404, 19.872], [3.406, 10.014, 24.709], [8.655, 10.015, 24.712], [6.174, 8.264, 26.473], [1.36, 1.643, 16.107], [3.403, 8.166, 20.787], [4.43, 9.782, 16.61], [6.331, 0.878, 15.964], [1.711, 10.038, 20.544], [4.792, 1.321, 12.456], [3.415, 1.459, 11.255], [5.556, 8.492, 21.418], [1.256, 5.273, 18.122], [9.738, 2.993, 20.72], [6.307, 9.237, 18.435], [1.645, 0.64, 14.452], [5.938, 6.758, 16.888], [1.648, 2.52, 17.842], [4.432, 0.357, 14.476], [9.95, 6.596, 14.095], [5.704, 0.188, 17.622], [10.156, 1.948, 15.71], [7.898, 2.652, 16.529], [1.563, 3.701, 15.569], [7.627, 10.364, 20.772], [0.594, 5.129, 14.797], [10.28, 6.527, 17.87], [10.49, 7.708, 19.354], [1.65, 3.211, 20.707], [1.899, 6.251, 14.851], [3.205, 7.707, 16.452], [1.294, 0.099, 17.053], [4.496, 1.123, 18.565], [3.786, 5.401, 16.268], [5.765, 5.399, 15.842], [8.166, 8.366, 19.722], [2.602, 0.032, 12.252], [3.482, 6.515, 12.546], [7.438, 8.26, 22.961], [10.024, 5.265, 16.276], [3.606, 4.048, 19.169], [3.055, 3.074, 11.631], [3.347, 1.502, 20.574]]}, "run_times": ["melt and quench of 2 cells with the learned potential PET-MAD, 64 runs (183 atoms): 2,870 to 6,989 s each on 4 vCPUs (AMD EPYC, Intel Xeon).", "r²SCAN relaxation, 127 runs (183 atoms): 169 to 1,057 s each on 16 vCPUs (AMD EPYC, Intel Xeon).", "HSE06 single point, 3 runs (183 atoms): 567 to 1,254 s each on 16 vCPUs (AMD EPYC, Intel Xeon)."]}